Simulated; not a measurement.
{"formula": "La2Ag2O2TeSe", "space_group": "P4mm", "property": "infrared spectrum", "method": {"name": "r²SCAN, from the harmonic vibrations at Γ and the Born charges", "program": "dft", "known_error": "In our tests of r²SCAN on 200 measured infrared and Raman lines of 41 crystals, half of the frequencies were within 1.6% and nine in ten within 7%, soft ones worst, but no intensity was compared with a measurement."}, "notes": ["By symmetry, the optical modes are 2B1, seen in Raman spectra alone; and 5A1 + 7E, seen in both Raman and infrared spectra.", "Only a few kinds of bond are examined in naming a mode's motion, so it may also stretch others.", "The lines are at their harmonic, transverse frequencies. Stability away from Γ wasn't calculated. Intensities are areas, averaged over directions and for a mole of the formula as it's written. A relative one has the largest as 100, and is null where symmetry forbids the line. Brackets give the direction of the field that is absorbed. Only the main shares of the kinetic energy are given.", "The values leave out spin–orbit coupling.", "The remaining notes are on the crystal's structure and ground state.", "r²SCAN puts Cu's and Ag's filled d levels too high, so such a compound's gap is typically 0.6 to 1.1 eV too narrow, and can close.", "With spin–orbit coupling a gap in r²SCAN is usually too narrow, so it needn't be nearer the real one than the gap without."], "values": {"infrared_active_lines": 12, "strongest_line_cm-1": 277, "its_intensity_km_per_mol": 2970, "total_intensity_km_per_mol": 5635, "highest_polar_longitudinal_frequency_cm-1": 510, "lines": [{"frequency_cm-1": 44, "symmetry": "E (⊥ c)", "relative_intensity": 0, "raman_active": true, "kinetic_energy": "Ag 63%, La 33%"}, {"frequency_cm-1": 69, "symmetry": "B1", "relative_intensity": null, "raman_active": true, "kinetic_energy": "Ag 100%"}, {"frequency_cm-1": 74, "symmetry": "E (⊥ c)", "relative_intensity": 0, "raman_active": true, "kinetic_energy": "Te 43%, Ag 37%"}, {"frequency_cm-1": 79, "symmetry": "A1 (∥ c)", "relative_intensity": 2, "raman_active": true, "kinetic_energy": "La 53%, Ag 31%"}, {"frequency_cm-1": 88, "symmetry": "E (⊥ c)", "relative_intensity": 15, "raman_active": true, "kinetic_energy": "Se 46%, Te 22%, La 18%"}, {"frequency_cm-1": 115, "symmetry": "E (⊥ c)", "relative_intensity": 0, "raman_active": true, "kinetic_energy": "La 45%, Ag 39%"}, {"frequency_cm-1": 125, "symmetry": "E (⊥ c)", "relative_intensity": 0, "raman_active": true, "kinetic_energy": "La 51%, Ag 17%, Se 17%"}, {"frequency_cm-1": 128, "symmetry": "A1 (∥ c)", "relative_intensity": 6, "raman_active": true, "kinetic_energy": "Te 60%, Ag 35%"}, {"frequency_cm-1": 146, "symmetry": "A1 (∥ c)", "relative_intensity": 3, "raman_active": true, "kinetic_energy": "Se 74%"}, {"frequency_cm-1": 183, "symmetry": "A1 (∥ c)", "relative_intensity": 0, "raman_active": true, "kinetic_energy": "La 89%"}, {"frequency_cm-1": 277, "symmetry": "E (⊥ c)", "relative_intensity": 100, "raman_active": true, "kinetic_energy": "O 91%", "motion": "stretches La–O"}, {"frequency_cm-1": 298, "symmetry": "B1", "relative_intensity": null, "raman_active": true, "kinetic_energy": "O 100%", "motion": "stretches La–O"}, {"frequency_cm-1": 399, "symmetry": "E (⊥ c)", "relative_intensity": 0, "raman_active": true, "kinetic_energy": "O 100%", "motion": "stretches La–O"}, {"frequency_cm-1": 421, "symmetry": "A1 (∥ c)", "relative_intensity": 61, "raman_active": true, "kinetic_energy": "O 91%", "motion": "stretches La–O"}]}, "structure": {"cell": {"a": 4.183, "c": 9.701}, "sites": [["Ag", "2c", 0.5, 0, 0], ["La", "1a", 0, 0, 0.3555], ["La", "1b", 0.5, 0.5, 0.5995], ["O", "2c", 0.5, 0, 0.4788], ["Te", "1a", 0, 0, 0.7943], ["Se", "1b", 0.5, 0.5, 0.1888]], "relaxed_in": "r²SCAN", "starting_structure": "a calculated one from the Open Quantum Materials Database"}, "ground_state": {"method": "r²SCAN", "program": "dft", "energy_above_hull_meV_per_atom": 3, "magnetic_order": "none"}, "notes_on_the_results": {"notes": ["The Born charges, as means over directions and each element's atoms, are 1.04 for Ag, 4.75 for La, −3.41 for O, −2.22 for Te and −2.54 for Se."]}, "run_times": {"this_property": ["r²SCAN DFPT Γ-point phonons, permittivity and Born charges with their ground state (8 atoms, 100 k-points, further k-points of its own for the field's response): 39 s on 16 vCPUs (AMD EPYC)."]}}